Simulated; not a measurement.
{"material": "amorphous SiO₂/largely crystalline HfO₂ with an oxide layer of 50% Mg and 50% Rb", "family": "dipole layers between amorphous silica and largely crystalline hafnia", "design": {"dopant": "Rb", "codopant": "Mg", "share": 50}, "added_cations_1e14_per_cm2": {"Mg": 3.63, "Rb": 3.63}, "method": "Learned potentials made this structure. NEP89 quenched the two films, and PET-MAD relaxed them, and then, with every mass set to 25 u, melted the middle of the stack at 5000 K, held it at 3200 K for 4.5 ps, cooled it to 1400 K in 9 ps and then to 100 K, and relaxed it. r²SCAN at 500 eV (PAW, Γ point, dipole correction) then relaxed it for up to 12 steps, towards 0.12 eV/Å. Atoms tagged 0 stayed where the potentials put them, and those tagged 2 moved as one body. The undoped stacks' and crystalline oxides' values were calculated beforehand in the DFT code, with the same PAW files. A threshold shift is the vacuum step of a blank, which is the same stack with a layer of HfO₂, less this stack's.", "check_against_measurements": "This method missed its check: for six elements, differences between mean shifts were 0.32 V off, where 0.25 was allowed and predicting no change gives 0.44. That supports a large change's direction, and not its size. The other quantities are unchecked. No measured shift was compared for Rb.", "limits": "There is no silicon channel, gate metal or fixed charge, and the layer was put at the interface by hand. The potentials have no explicit long-range electrostatics. PET-MAD's energies favour large dipoles more than r²SCAN's do, so it probably exaggerates differences between layers. The slab's free faces can set its gap. The melt's height is fixed by an assumed volume for each oxide, which the added thickness mostly repeats.", "note": "This is one small glass. Its step scatters from glass to glass by 0.6 to 1.2 V, depending on the layer, so only the mean of many is a prediction. A state's shares are as the DFT code divides it among the atoms, and another division would give other shares.", "zero_of_the_shifts": "The blank only adds HfO₂ to HfO₂, which should shift nothing, yet its vacuum step lies 0.26 ± 0.05 V from that of the stack with no layer, for an unknown cause. So the zero of these shifts is unsure by about that much, and those from the blank were mostly more negative than the measured ones.", "threshold_shift_of_all_cells_V": {"mean": -1.329, "standard_error": 0.092, "cells": 126, "mean_from_the_stack_with_no_layer": -1.071}, "r2SCAN": {"vacuum_step_hafnia_less_silica_eV": 0.617, "slab_gap_eV": 3.352, "highest_filled_state_shares": {"Si": 0.04, "O": 0.94, "Hf": 0.0, "Rb": 0.0, "Mg": 0.01}, "lowest_empty_state_shares": {"Si": 0.26, "O": 0.66, "Hf": 0.0, "Rb": 0.07, "Mg": 0.0}, "threshold_shift_V": -2.449, "largest_force_left_eV_per_angstrom": 0.062, "dopants": {"Mg": {"effective_coordination_number": 4.15, "oxygen_bond_angstrom": 1.986, "share_of_its_oxygens_on_Si": 0.73, "share_of_its_oxygens_on_Hf": 0.47}, "Rb": {"effective_coordination_number": 6.47, "oxygen_bond_angstrom": 3.055, "share_of_its_oxygens_on_Si": 0.78, "share_of_its_oxygens_on_Hf": 0.37}}, "Si_O_Si_bridges": 41, "oxygens_on_one_Si": 14, "O_O_bonds": 0}, "structure_from_the_learned_potentials": {"cell_angstrom": [10.5, 10.5, 29.0], "elements": "Si O O O O Si O Si O O O O O O O O Si O O O O Si Si O Si Si Si Si O O O O O O O O O Si O O O Si Si O O O Si O Si Si Si Si O O Si O O O O O O O Si Si O O Si Si O Si O O Hf O O O Hf O O Hf O Hf Hf Hf O O O Hf Hf Hf O O O O O O O O O O O Hf O Hf Hf O O O Hf Hf O Hf O Hf O O O O O Hf Hf O O O O O Hf O O O O Hf Hf O Hf O O O O O O O Hf Hf O O Rb Mg O O Rb Mg Mg Rb O O Rb Mg", "tags": "11111001100110100000000001110111011111111100100110011011011010110000000121211111112121121212121212212222112111111121222221222111221221112222122211111111111111", "positions_angstrom": [[1.728, 9.474, 11.442], [0.251, 1.702, 14.858], [8.172, 0.464, 15.465], [2.246, 7.888, 11.374], [4.076, 0.399, 10.278], [8.188, 0.898, 6.936], [1.486, 5.811, 5.287], [3.829, 0.986, 11.811], [0.156, 6.54, 12.133], [5.612, 6.841, 7.283], [10.018, 4.666, 8.546], [8.34, 3.316, 10.397], [9.176, 6.958, 14.368], [2.063, 1.444, 7.907], [9.097, 9.078, 10.104], [3.98, 1.221, 5.958], [5.26, 0.381, 6.529], [0.76, 6.857, 7.602], [5.217, 0.581, 8.129], [10.128, 4.132, 6.04], [8.543, 2.496, 7.262], [6.962, 6.324, 8.082], [1.515, 7.2, 6.196], [6.756, 0.891, 6.124], [4.861, 9.972, 9.238], [1.591, 6.344, 11.433], [9.476, 2.145, 10.848], [7.346, 1.86, 15.224], [9.312, 0.175, 5.961], [2.766, 10.338, 12.362], [8.206, 5.788, 11.882], [2.648, 5.271, 12.146], [3.102, 7.544, 6.41], [7.799, 2.581, 13.83], [1.751, 3.552, 13.892], [0.284, 9.556, 12.134], [6.272, 9.367, 9.86], [1.516, 2.637, 15.196], [1.611, 10.213, 9.996], [10.348, 1.634, 9.488], [6.794, 5.502, 9.521], [10.434, 4.661, 16.422], [1.259, 4.335, 6.0], [4.125, 8.691, 8.544], [1.532, 5.771, 9.889], [7.865, 5.227, 7.216], [2.407, 1.551, 6.276], [8.513, 8.419, 12.404], [9.153, 6.896, 12.783], [0.943, 5.465, 8.423], [9.067, 4.085, 7.295], [7.779, 9.153, 9.204], [9.763, 4.42, 15.042], [0.387, 9.993, 7.826], [9.253, 9.649, 11.612], [5.768, 1.664, 15.05], [1.448, 0.438, 5.58], [8.79, 0.718, 11.47], [0.81, 6.041, 16.605], [7.754, 7.709, 8.515], [6.138, 4.121, 11.612], [8.077, 10.421, 8.281], [7.454, 4.644, 10.892], [3.023, 3.81, 12.901], [0.643, 8.482, 5.643], [5.111, 9.277, 6.204], [0.287, 9.986, 6.203], [4.492, 8.036, 7.088], [2.027, 2.975, 5.543], [0.948, 0.635, 8.827], [1.867, 4.512, 7.503], [3.159, 2.541, 11.799], [8.425, 9.703, 22.175], [3.383, 9.616, 20.07], [4.545, 9.696, 23.661], [8.604, 9.558, 20.071], [10.195, 1.143, 19.556], [3.388, 8.084, 17.96], [0.768, 2.886, 19.373], [2.496, 2.51, 18.035], [0.849, 6.097, 19.684], [4.772, 8.105, 19.511], [0.591, 0.942, 23.272], [7.391, 9.656, 18.462], [7.31, 0.954, 21.892], [8.8, 6.24, 20.044], [5.936, 9.748, 19.978], [5.842, 0.949, 23.285], [2.08, 9.7, 18.485], [3.182, 6.187, 22.181], [0.45, 9.366, 15.77], [1.736, 9.689, 23.699], [8.71, 2.785, 19.935], [4.545, 6.191, 23.662], [3.817, 6.248, 19.868], [1.737, 6.186, 23.7], [2.844, 1.997, 15.814], [6.99, 6.203, 23.713], [1.74, 2.688, 23.698], [0.649, 9.856, 19.884], [4.595, 4.446, 21.697], [0.593, 7.94, 23.276], [4.591, 0.944, 21.7], [0.592, 4.439, 23.275], [7.224, 2.842, 18.429], [9.445, 4.565, 17.722], [4.548, 2.698, 23.654], [2.867, 4.571, 18.172], [4.88, 0.979, 19.566], [10.006, 0.414, 16.246], [8.949, 0.77, 18.058], [2.168, 6.428, 18.242], [4.335, 3.836, 13.844], [10.015, 4.573, 19.645], [9.838, 0.954, 21.688], [4.604, 2.973, 17.715], [9.842, 7.948, 21.692], [4.595, 7.939, 21.703], [9.795, 9.703, 23.646], [5.842, 4.449, 23.287], [8.428, 6.202, 22.181], [3.497, 0.643, 18.067], [7.313, 7.951, 21.895], [6.991, 2.7, 23.707], [6.988, 9.7, 23.704], [8.88, 8.322, 17.745], [4.658, 4.257, 19.421], [5.918, 2.646, 20.033], [2.064, 0.939, 21.884], [9.796, 6.197, 23.654], [6.41, 4.692, 18.62], [8.426, 2.703, 22.176], [3.181, 9.69, 22.182], [3.354, 2.571, 19.994], [9.9, 7.965, 19.51], [10.382, 2.807, 11.938], [9.84, 4.451, 21.691], [2.068, 7.938, 21.891], [7.312, 4.456, 21.896], [2.064, 4.439, 21.886], [1.082, 3.453, 16.579], [9.798, 2.699, 23.648], [5.844, 7.946, 23.29], [3.18, 2.691, 22.177], [0.904, 8.074, 18.133], [7.558, 2.899, 16.47], [4.146, 10.048, 15.27], [5.975, 2.735, 13.047], [6.142, 8.103, 18.083], [6.4, 0.924, 18.151], [4.352, 3.431, 9.314], [9.656, 3.105, 13.673], [10.168, 7.655, 16.015], [7.265, 6.061, 16.43], [0.999, 0.885, 17.788], [5.194, 1.022, 12.548], [5.421, 7.053, 11.934], [4.569, 2.922, 15.731]]}, "structure_after_r2SCAN": {"cell_angstrom": [10.5, 10.5, 29.0], "elements": "Si O O O O Si O Si O O O O O O O O Si O O O O Si Si O Si Si Si Si O O O O O O O O O Si O O O Si Si O O O Si O Si Si Si Si O O Si O O O O O O O Si Si O O Si Si O Si O O Hf O O O Hf O O Hf O Hf Hf Hf O O O Hf Hf Hf O O O O O O O O O O O Hf O Hf Hf O O O Hf Hf O Hf O Hf O O O O O Hf Hf O O O O O Hf O O O O Hf Hf O Hf O O O O O O O Hf Hf O O Rb Mg O O Rb Mg Mg Rb O O Rb Mg", "tags": "11111001100110100000000001110111011111111100100110011011011010110000000121211111112121121212121212212222112111111121222221222111221221112222122211111111111111", "positions_angstrom": [[1.69, 9.478, 11.46], [0.179, 1.463, 14.579], [8.055, 0.247, 15.1], [2.189, 7.886, 11.379], [4.024, 0.373, 10.244], [8.188, 0.898, 6.936], [1.486, 5.811, 5.287], [3.797, 0.974, 11.776], [0.08, 6.533, 12.074], [5.612, 6.841, 7.283], [10.018, 4.666, 8.546], [8.258, 3.281, 10.307], [9.034, 6.842, 14.302], [2.063, 1.444, 7.907], [9.11, 9.064, 10.088], [3.98, 1.221, 5.958], [5.26, 0.381, 6.529], [0.76, 6.857, 7.602], [5.217, 0.581, 8.129], [10.128, 4.132, 6.04], [8.543, 2.496, 7.262], [6.962, 6.324, 8.082], [1.515, 7.2, 6.196], [6.756, 0.891, 6.124], [4.861, 9.972, 9.238], [1.532, 6.347, 11.425], [9.427, 2.132, 10.741], [7.361, 1.732, 15.01], [9.312, 0.175, 5.961], [2.746, 10.339, 12.353], [8.14, 5.768, 11.795], [2.566, 5.26, 12.138], [3.102, 7.544, 6.41], [7.785, 2.499, 13.635], [1.677, 3.414, 13.784], [0.247, 9.562, 12.148], [6.276, 9.382, 9.855], [1.432, 2.374, 14.995], [1.569, 10.226, 10.014], [10.298, 1.628, 9.387], [6.747, 5.486, 9.485], [10.41, 4.452, 16.186], [1.259, 4.335, 6.0], [4.125, 8.691, 8.544], [1.531, 5.784, 9.878], [7.865, 5.227, 7.216], [2.407, 1.551, 6.276], [8.469, 8.399, 12.36], [9.073, 6.854, 12.727], [0.943, 5.465, 8.423], [9.067, 4.085, 7.295], [7.782, 9.152, 9.205], [9.697, 4.292, 14.817], [0.387, 9.993, 7.826], [9.227, 9.639, 11.602], [5.761, 1.747, 14.91], [1.448, 0.438, 5.58], [8.776, 0.71, 11.4], [0.884, 5.763, 16.3], [7.754, 7.709, 8.515], [6.076, 4.104, 11.554], [8.077, 10.421, 8.281], [7.4, 4.616, 10.838], [2.942, 3.773, 12.837], [0.643, 8.482, 5.643], [5.111, 9.277, 6.204], [0.287, 9.986, 6.203], [4.492, 8.036, 7.088], [2.027, 2.975, 5.543], [0.948, 0.635, 8.827], [1.867, 4.512, 7.503], [3.125, 2.524, 11.718], [8.281, 9.349, 21.942], [3.232, 9.269, 19.814], [4.4, 9.342, 23.429], [8.482, 9.199, 19.855], [10.037, 0.786, 19.318], [3.247, 7.762, 17.714], [0.619, 2.545, 19.157], [2.346, 2.182, 17.848], [0.75, 5.735, 19.465], [4.621, 7.778, 19.277], [0.446, 0.587, 23.039], [7.26, 9.285, 18.265], [7.166, 0.6, 21.659], [8.661, 5.885, 19.827], [5.808, 9.396, 19.763], [5.698, 0.595, 23.053], [1.91, 9.366, 18.212], [3.038, 5.833, 21.948], [0.286, 9.132, 15.62], [1.592, 9.335, 23.467], [8.558, 2.43, 19.652], [4.401, 5.836, 23.43], [3.69, 5.909, 19.622], [1.593, 5.832, 23.467], [2.77, 1.746, 15.587], [6.846, 5.848, 23.481], [1.596, 2.334, 23.466], [0.516, 9.521, 19.625], [4.451, 4.092, 21.465], [0.449, 7.585, 23.044], [4.447, 0.59, 21.467], [0.448, 4.085, 23.043], [7.035, 2.469, 18.219], [9.455, 4.482, 17.493], [4.404, 2.344, 23.422], [2.787, 4.227, 17.899], [4.731, 0.624, 19.346], [9.861, 0.2, 15.994], [8.823, 0.313, 17.81], [2.075, 6.089, 18.025], [4.253, 3.834, 13.773], [9.898, 4.239, 19.417], [9.694, 0.599, 21.456], [4.534, 2.603, 17.55], [9.698, 7.594, 21.46], [4.451, 7.584, 21.47], [9.651, 9.348, 23.414], [5.697, 4.095, 23.055], [8.284, 5.848, 21.948], [3.338, 0.316, 17.842], [7.169, 7.596, 21.662], [6.846, 2.346, 23.475], [6.843, 9.346, 23.472], [8.715, 7.909, 17.567], [4.534, 3.918, 19.223], [5.778, 2.275, 19.841], [1.92, 0.585, 21.651], [9.652, 5.843, 23.421], [6.278, 4.336, 18.394], [8.282, 2.349, 21.944], [3.037, 9.336, 21.95], [3.211, 2.233, 19.765], [9.762, 7.586, 19.304], [10.379, 2.834, 11.758], [9.695, 4.097, 21.459], [1.924, 7.584, 21.658], [7.168, 4.102, 21.664], [1.92, 4.084, 21.653], [0.927, 3.137, 16.376], [9.654, 2.345, 23.416], [5.699, 7.592, 23.057], [3.036, 2.336, 21.945], [0.749, 7.704, 17.902], [7.777, 2.562, 16.349], [4.595, 9.882, 15.435], [5.917, 2.73, 12.999], [5.961, 7.8, 17.808], [6.245, 0.542, 17.892], [4.416, 3.349, 9.291], [9.643, 2.967, 13.497], [10.072, 7.407, 15.986], [7.181, 5.725, 16.236], [0.85, 0.6, 17.55], [5.191, 1.024, 12.445], [5.306, 6.903, 12.045], [4.406, 2.816, 15.6]]}, "run_times": ["melt and quench of 2 cells with the learned potential PET-MAD, 64 runs (158 atoms): 4,064 to 5,571 s each on 4 vCPUs (AMD EPYC).", "r²SCAN relaxation, 126 runs (158 atoms): 115 to 1,168 s each on 16 vCPUs (AMD EPYC, Intel Xeon).", "HSE06 single point, 4 runs (158 atoms): 514 to 966 s each on 16 vCPUs (AMD EPYC, Intel Xeon)."]}